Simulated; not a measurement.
{"subject": "A step of wet etching: the Al–N bond of AlF₂(H₂O)–NHAl(OH)₂(H₂O), attacked in water by F⁻, with 3 further water molecules", "context": "The cluster is a free molecule that stands for one site of AlN, with no lattice to hold it. A metal starts with at most four neighbours here, fewer than it has in many solids, and so may react far more easily than its film. Its levels include its uptake of water, which is taken to be fast, so they aren't like for like with a nonmetal's. It can take up only the case's own few waters, which it shares with any second metal, so it may still have too few. The etchant is met in ammonium fluoride and buffered HF. Clusters and etchants are crossed systematically, so this needn't be a workable etch, and one step's rate isn't a film's etch rate.", "cluster_smiles": "[OH][Al]([OH])(<-[OH2])[NH:2][Al:1](<-[OH2])([F])[F]", "etchant_smiles": "[F-:3]", "numbered_atoms": "1 is the centre, 2 leaves it, and 3 or an atom like it attacks. Protons on N, O, S and halogens are free to move, so the names are of the starting forms.", "total_charge": -1, "method": {"search": "A learned potential (OrbMol-v2), with a correction for the solvent that we fitted to DFT, searched at random for the complexes, intermediates and saddles, with protons passing directly or by way of the other molecules. It kept only paths on which the named etchant breaks the named bond, though a water may bind the centre too, and which leave the cluster's other bonds whole. So an attack by another of the molecules, on another bond or on a capping group may be faster. It also left out structures with a further bridge to a metal, which can be much lower. Most of that search ran on a quicker network that we taught to copy the potential, which then refined the lowest. A second search tried more of the waters on each metal, and other ways of sharing them and their protons, at the minima and saddles of the likelier paths, and a third did so again at those that then seemed to decide the barrier. DFT converged those that seemed clearly lower, and ωB97M-V chose among them. B3LYP-D4 binds each of a metal's ligands about 10 kJ/mol more weakly than ωB97M-V. That, and its liking for H₃O⁺, were then allowed for in choosing those forms, the paths and the side wells. All structures are closed shells, so no path by way of radicals, or of the solid's own electrons and holes, was searched.", "structures_and_vibrations": "B3LYP-D4 in PySCF, in a C-PCM continuum of water with SMD's radii (but at least 2 Å for metals), then converged the lowest candidates, followed each saddle downhill to both its ends by relaxations in short steps, and gave the vibrations, by differences of its forces. Its basis is def2-SVP on H to F, and def2-TZVP on heavier atoms without the main groups' f functions, with diffuse functions on N, chalcogens and halogens. Every structure, vibration and energy here is from DFT or beyond. ", "energies": "Final energies are single points by PySCF, in the def2-TZVPD basis with density fitting, in SMD's continuum of water at 25 °C, with SMD18's radii for Br and I and at least 2 Å for each metal. Elements past Kr have def2's scalar-relativistic core potentials, and there is no other relativity, no spin–orbit coupling and no counterpoise correction. The second continuum is C-PCM, with 1.2 times the van der Waals radii (1.32 Å for H, and at least 2.4 Å for metals) and no surface tensions. The values in a vacuum are on the same structures. There most ions with two or more negative charges don't bind their last electrons, which only the basis holds in. CCSD(T) is a composite estimate of its basis limit in a vacuum, with ωB97M-V's solvation energy added: Hartree–Fock in quadruple zeta, MP2's correlation extrapolated from triple and quadruple zeta (both by PySCF), and Psi4's DLPNO-CCSD(T) less its local MP2 in triple zeta, with its normal cut-offs, but for a tight one on pairs and looser ones on triples. The bases are jun-cc-pV(n+d)Z for H, B to F and Al to Cl, cc-pwCVnZ for the d block, and aug-cc-pwCVnZ less its highest diffuse shell for the heavier p block, with core potentials from Cu on. The d block's outer cores and the heavier p block's d shells are correlated, and other cores are frozen. On 14 small reactions of ours, the local approximation was 0.014 eV (0.6% of their mean size) from canonical CCSD(T) on average, and at most 0.04 eV (3%), and bound every complex a little too weakly.", "charges_and_bond_orders": "Charges, Wiberg's bond orders (both in intrinsic atomic orbitals) and frontier levels are ωB97M-V's in SMD. Atoms are numbered by their lines in that point's own structure, and angles are in degrees.", "free_energies": "A free energy adds to each method's energy the zero-point and thermal terms of a rigid rotor and harmonic oscillator, with Grimme's free-rotor entropy for soft modes, at 1 mol/L. Each state is the lowest arrangement that was found for it, with no symmetry number or entropy of conformers, so values are for one bond. Changes of conformer and of hydrogen bonds, the moves of protons away from an intermediate's centre or within the reactants' and products' complexes, and a metal's uptake of water are all taken to be fast.", "barriers_and_rates": "The barrier is the largest rise in free energy along the path, from the separate reactants, their complex, or any intermediate that is reached before that rise's top. B3LYP-D4, with estimated thermal terms, judges which minima off the path are so reached. But where such a minimum seemed deep enough to raise the barrier, and its way in lay within about 30 kJ/mol of that top, ωB97M-V at 25 °C settles it for all methods. Every method's barrier is along the path that is lowest by ωB97M-V, which needn't be its own lowest. Rates are Eyring's, with no tunnelling or recrossing. The continuum is that of pure water at 25 °C at every temperature, which is a rough stand-in for a hot or concentrated bath, and its own entropy is counted in the energy. Bringing molecules together costs a gas's entropy here, so a barrier from the separate reactants probably grows too fast with temperature, by roughly 15 kJ/mol in 100 K, and these rates give no reliable activation energy."}, "known_errors": "These calculations missed their check against measurements, in every method. On 31 measured rates of molecules in water, ωB97M-V's barriers are 13 kJ/mol (17%) off on average, which is over a hundredfold in rate. It orders 49 of 53 clearly different pairs of molecules' rates rightly, but its differences are about as far off as the measured ones are large. Against 19 etch rates of Si, Ge and their compounds, each taken as one site's barrier, it's 27 kJ/mol (30%) off, and orders only 16 of 21 clear pairs rightly, so it doesn't predict selectivities. Its 22 activation energies are 30 kJ/mol (51%) too low on average. No molecule tested an oxidation, fluoride's attack on Si, or any bond of Si or Ge but Si–O, and nothing tested HfO₂, ZrO₂, a low-k film or any III–V compound but AlN. For metals, ωB97M-V's barriers are 15 kJ/mol (29%) too low on average for eight exchanges on dissolved Al and Ga. Against nine etch rates of metals' oxides they are 44 (54%) too low, and order only 8 of 14 clear pairs rightly. In our own tests, three new searches in place of the one, with an earlier and less thorough way of following them up, moved 102 barriers by 4 kJ/mol (6%) on average, 13 of them by over 10, and by at most 26. Converging and vibrating the structures again in a triple-zeta basis on every atom moved 21 smaller cases' barriers by 1.2 kJ/mol (1.4%) on average, and by at most 4. The forces leave out the grid's response. Adding it, on a finer grid, moved 34 structures' free energies by 0.3 kJ/mol on average (0.4% of a typical barrier), and by at most 3.", "separate_reactants": {"about": "The zero of every level is the cluster alone at 1 mol/L, and the etchant together with its waters at 1 mol/L, each in the continuum. The cluster's form has NH₂(Al)(Al) and OH(Al) in place of the named form's NH(Al)(Al) and OH₂(Al), since none was found that is clearly lower by ωB97M-V. Its metal has taken up no more water there, so the other levels include any that it then binds.", "cluster": {"centre": "Al6", "centre's_charge": 1.65, "centre's_neighbours": [{"atoms": "Al6–N5", "group": "NH₂(Al), which leaves", "length_ang": 1.907, "bond_order": 0.46, "charge": -1.07, "hydrogen_bonds_accepted": 0}, {"atoms": "Al6–O7", "group": "OH", "length_ang": 1.76, "bond_order": 0.56, "charge": -0.92, "hydrogen_bonds_accepted": 1, "angle_from_the_leaving_atom": 104}, {"atoms": "Al6–F8", "group": "F", "length_ang": 1.698, "bond_order": 0.57, "charge": -0.66, "hydrogen_bonds_accepted": 0, "angle_from_the_leaving_atom": 111}, {"atoms": "Al6–F9", "group": "F", "length_ang": 1.699, "bond_order": 0.56, "charge": -0.66, "hydrogen_bonds_accepted": 0, "angle_from_the_leaving_atom": 107}], "highest_filled_eV": -11.165, "lowest_empty_eV": 0.431}, "etchant_with_its_waters": {"molecules": "F⁻ + 3 H₂O", "highest_filled_eV": -11.043, "imaginary_modes_counted_as_real_per_cm": ["44i"]}}, "mechanism": "binding first: the metal takes a new group, beside its waters or in place of one, and the bond breaks afterwards", "lowest_path_found": [{"point": "the reactants' complex", "molecules": "Al₂H₁₁NO₆F₂ + F⁻ + H₂O", "free_energy_at_25_C_kJ_per_mol": {"ωB97M-V": -15.9, "PBE0-D3(BJ)": -7.6, "r²SCAN-D4": -23.6, "LC-ωPBE-D3(BJ)": -8.5, "ωB97M-V in C-PCM": -35.9}, "energy_without_thermal_terms_by_ωB97M-V_kJ_per_mol": -110.1, "centre": "Al6", "centre's_charge": 1.48, "centre's_neighbours": [{"atoms": "Al6–N5", "group": "NH₂(Al), which leaves", "length_ang": 2.0, "bond_order": 0.4, "charge": -1.05, "hydrogen_bonds_accepted": 0}, {"atoms": "Al6–O7", "group": "OH₂", "length_ang": 1.995, "bond_order": 0.34, "charge": -0.73, "hydrogen_bonds_accepted": 0, "angle_from_the_leaving_atom": 172}, {"atoms": "Al6–F8", "group": "F", "length_ang": 1.779, "bond_order": 0.47, "charge": -0.7, "hydrogen_bonds_accepted": 0, "angle_from_the_leaving_atom": 94}, {"atoms": "Al6–F9", "group": "F", "length_ang": 1.773, "bond_order": 0.47, "charge": -0.7, "hydrogen_bonds_accepted": 0, "angle_from_the_leaving_atom": 96}, {"atoms": "Al6–O11", "group": "OH₂", "length_ang": 1.985, "bond_order": 0.34, "charge": -0.75, "hydrogen_bonds_accepted": 0, "angle_from_the_leaving_atom": 89}, {"atoms": "Al6–O13", "group": "OH₂", "length_ang": 2.006, "bond_order": 0.33, "charge": -0.74, "hydrogen_bonds_accepted": 0, "angle_from_the_leaving_atom": 91}]}, {"point": "saddle 1", "what": "Between the two ends of its descents, Al6–F10 forms, H22 moves from O13 to O1 and H25 moves from F10 to O13.", "unstable_mode_per_cm": "110i", "that_mode_mostly_changes": ["Al6–F10"], "free_energy_at_25_C_kJ_per_mol": {"ωB97M-V": 16.0, "PBE0-D3(BJ)": 14.4, "r²SCAN-D4": 3.4, "LC-ωPBE-D3(BJ)": 24.1, "ωB97M-V in C-PCM": 2.4}, "energy_without_thermal_terms_by_ωB97M-V_kJ_per_mol": -67.1, "centre": "Al6", "centre's_charge": 1.56, "centre's_neighbours": [{"atoms": "Al6–N5", "group": "NH₂(Al), which leaves", "length_ang": 1.908, "bond_order": 0.46, "charge": -1.06, "hydrogen_bonds_accepted": 0}, {"atoms": "Al6–O7", "group": "OH", "length_ang": 1.755, "bond_order": 0.6, "charge": -0.94, "hydrogen_bonds_accepted": 1, "angle_from_the_leaving_atom": 123}, {"atoms": "Al6–F8", "group": "F", "length_ang": 1.712, "bond_order": 0.55, "charge": -0.66, "hydrogen_bonds_accepted": 0, "angle_from_the_leaving_atom": 111}, {"atoms": "Al6–F9", "group": "F", "length_ang": 1.747, "bond_order": 0.48, "charge": -0.65, "hydrogen_bonds_accepted": 1, "angle_from_the_leaving_atom": 99}, {"atoms": "Al6–F10", "group": "FH", "length_ang": 2.454, "bond_order": 0.15, "charge": -0.55, "hydrogen_bonds_accepted": 0, "angle_from_the_leaving_atom": 78}], "other_changing_bonds": [{"atoms": "O1–H22", "length_ang": 1.544, "bond_order": 0.18}, {"atoms": "F10–H25", "length_ang": 1.069, "bond_order": 0.48}, {"atoms": "O13–H22", "length_ang": 1.027, "bond_order": 0.66}, {"atoms": "O13–H25", "length_ang": 1.302, "bond_order": 0.34}]}, {"point": "intermediate 1", "what": "an intermediate with the bond whole, and a new group other than water on the metal", "molecules": "Al₂H₉NO₅F₃⁻ + 2 H₂O", "free_energy_at_25_C_kJ_per_mol": {"ωB97M-V": -40.3, "PBE0-D3(BJ)": -26.1, "r²SCAN-D4": -44.1, "LC-ωPBE-D3(BJ)": -27.8, "ωB97M-V in C-PCM": -56.6}, "energy_without_thermal_terms_by_ωB97M-V_kJ_per_mol": -131.9, "centre": "Al6", "centre's_charge": 1.49, "centre's_neighbours": [{"atoms": "Al6–N5", "group": "NH₂(Al), which leaves", "length_ang": 2.02, "bond_order": 0.38, "charge": -1.05, "hydrogen_bonds_accepted": 0}, {"atoms": "Al6–O7", "group": "OH₂", "length_ang": 2.004, "bond_order": 0.32, "charge": -0.74, "hydrogen_bonds_accepted": 0, "angle_from_the_leaving_atom": 85}, {"atoms": "Al6–F8", "group": "F", "length_ang": 1.802, "bond_order": 0.44, "charge": -0.67, "hydrogen_bonds_accepted": 1, "angle_from_the_leaving_atom": 92}, {"atoms": "Al6–F9", "group": "F", "length_ang": 1.778, "bond_order": 0.48, "charge": -0.7, "hydrogen_bonds_accepted": 0, "angle_from_the_leaving_atom": 92}, {"atoms": "Al6–F10", "group": "F", "length_ang": 1.808, "bond_order": 0.44, "charge": -0.66, "hydrogen_bonds_accepted": 1, "angle_from_the_leaving_atom": 172}, {"atoms": "Al6–O12", "group": "OH₂", "length_ang": 2.054, "bond_order": 0.29, "charge": -0.72, "hydrogen_bonds_accepted": 0, "angle_from_the_leaving_atom": 91}]}, {"point": "saddle 2", "what": "Between the two ends of its descents, Al6–N5 breaks.", "unstable_mode_per_cm": "108i", "that_mode_mostly_changes": ["N5–Al6"], "free_energy_at_25_C_kJ_per_mol": {"ωB97M-V": 9.3, "PBE0-D3(BJ)": 14.8, "r²SCAN-D4": 3.7, "LC-ωPBE-D3(BJ)": 23.6, "ωB97M-V in C-PCM": -9.0}, "energy_without_thermal_terms_by_ωB97M-V_kJ_per_mol": -71.1, "centre": "Al6", "centre's_charge": 1.63, "centre's_neighbours": [{"atoms": "Al6–N5", "group": "NH₂(Al), which leaves", "length_ang": 3.167, "bond_order": 0.07, "charge": -1.1, "hydrogen_bonds_accepted": 0}, {"atoms": "Al6–O7", "group": "OH", "length_ang": 1.766, "bond_order": 0.54, "charge": -0.9, "hydrogen_bonds_accepted": 2, "angle_from_the_leaving_atom": 77}, {"atoms": "Al6–F8", "group": "F", "length_ang": 1.713, "bond_order": 0.52, "charge": -0.64, "hydrogen_bonds_accepted": 1, "angle_from_the_leaving_atom": 73}, {"atoms": "Al6–F9", "group": "F", "length_ang": 1.715, "bond_order": 0.54, "charge": -0.67, "hydrogen_bonds_accepted": 0, "angle_from_the_leaving_atom": 176}, {"atoms": "Al6–F10", "group": "F", "length_ang": 1.702, "bond_order": 0.55, "charge": -0.67, "hydrogen_bonds_accepted": 0, "angle_from_the_leaving_atom": 73}]}, {"point": "the products' complex", "molecules": "AlH₆NO₃ + AlHOF₃⁻ + 3 H₂O", "free_energy_at_25_C_kJ_per_mol": {"ωB97M-V": -73.3, "PBE0-D3(BJ)": -72.5, "r²SCAN-D4": -78.5, "LC-ωPBE-D3(BJ)": -62.5, "ωB97M-V in C-PCM": -90.1}, "energy_without_thermal_terms_by_ωB97M-V_kJ_per_mol": -152.7, "centre": "Al6", "centre's_charge": 1.65, "centre's_neighbours": [{"atoms": "Al6–N5", "group": "NH₃(Al), which leaves", "length_ang": 4.086, "bond_order": 0, "charge": -0.84, "hydrogen_bonds_accepted": 0}, {"atoms": "Al6–O7", "group": "OH", "length_ang": 1.747, "bond_order": 0.58, "charge": -0.93, "hydrogen_bonds_accepted": 2}, {"atoms": "Al6–F8", "group": "F", "length_ang": 1.708, "bond_order": 0.52, "charge": -0.65, "hydrogen_bonds_accepted": 1}, {"atoms": "Al6–F9", "group": "F", "length_ang": 1.714, "bond_order": 0.52, "charge": -0.64, "hydrogen_bonds_accepted": 1}, {"atoms": "Al6–F10", "group": "F", "length_ang": 1.701, "bond_order": 0.56, "charge": -0.66, "hydrogen_bonds_accepted": 0}], "imaginary_modes_counted_as_real_per_cm": ["21i"]}], "barrier": {"at_25_C_kJ_per_mol": {"ωB97M-V": 49.7, "PBE0-D3(BJ)": 40.9, "r²SCAN-D4": 47.8, "LC-ωPBE-D3(BJ)": 51.5, "ωB97M-V in C-PCM": 47.6}, "range_over_the_methods_kJ_per_mol": 10.6, "that_range_as_percent_of_ωB97M-V's_barrier": 21, "by_ωB97M-V_it_runs": "from intermediate 1 to saddle 2", "its_parts_by_ωB97M-V_kJ_per_mol": {"energy_in_a_vacuum": 7.8, "the_continuum": 53.0, "zero_point_energy": -7.9, "thermal_enthalpy": 1.2, "minus_T_times_entropy": -4.4}, "the_same_rise_by_the_structures'_B3LYP-D4_kJ_per_mol": 40.8}, "rates": [{"celsius": 25, "barrier_by_ωB97M-V_kJ_per_mol": 49.7, "log10_of_the_rate_per_second_with_1_mol_per_L_of_etchant": {"ωB97M-V": 4.1, "PBE0-D3(BJ)": 5.6, "r²SCAN-D4": 4.4, "LC-ωPBE-D3(BJ)": 3.8, "ωB97M-V in C-PCM": 4.4}}, {"celsius": 80, "barrier_by_ωB97M-V_kJ_per_mol": 49.3, "log10_of_the_rate_per_second_with_1_mol_per_L_of_etchant": {"ωB97M-V": 5.6, "PBE0-D3(BJ)": 6.9, "r²SCAN-D4": 5.8, "LC-ωPBE-D3(BJ)": 5.3, "ωB97M-V in C-PCM": 5.9}}], "net_reaction": {"about": "That bond's reaction with the neutral reagent, between separate molecules in the continuum with no explicit water, each at 1 mol/L but for water, which is pure. The form of [OH][Al]([OH])(<-[OH2])[NH][Al](<-[OH2])([F])[F] that is used has NH₂(Al)(Al) and OH(Al) in place of the named form's NH(Al)(Al) and OH₂(Al), since none was found that is clearly lower by ωB97M-V. The form of [NH2][Al]([OH])([OH])<-[OH2] that is used has NH₃(Al) and OH(Al) in place of the named form's NH₂(Al) and OH₂(Al), since none was found that is clearly lower by ωB97M-V. Against eight measured equilibria, ωB97M-V's net reactions are 28 kJ/mol (109%) too favourable for the four in which HF replaces a borate's OH, and 6 (47%) off on average for the rest. Against the NBS tables (Wagman et al., J. Phys. Chem. Ref. Data 11, Suppl. 2, 1982), ωB97M-V in SMD hydrates a lone HF 14 kJ/mol (43%) too weakly, and a water 4 kJ/mol (16%) too strongly, which by itself makes the side with HF too high.", "smiles": "F + [OH][Al]([OH])(<-[OH2])[NH][Al](<-[OH2])([F])[F] >> [NH2][Al]([OH])([OH])<-[OH2] + [OH2]->[Al]([F])([F])[F]", "free_energy_at_25_C_kJ_per_mol": {"ωB97M-V": -82.9, "PBE0-D3(BJ)": -74.7, "r²SCAN-D4": -81.9, "LC-ωPBE-D3(BJ)": -78.2, "CCSD(T)": -88.2, "ωB97M-V in C-PCM": -73.0}, "energy_without_thermal_terms_by_ωB97M-V_kJ_per_mol": -71.7}, "starts_in_the_search": 11117, "series": ["MF₂(H₂O)–NHM(OH)₂(H₂O), in which what changes is the element M", "AlF₂(H₂O)–NHAl(OH)₂(H₂O) with each etchant"], "structures_ang": {"the separate cluster": ["O -0.014 -1.773 -0.159", "Al 1.081 -0.529 0.663", "O 1.493 -1.250 2.181", "O 2.445 -0.096 -0.315", "N -0.180 0.907 0.766", "Al -1.293 1.266 -0.740", "O -1.619 -0.323 -1.424", "F -2.704 2.082 -0.268", "F -0.389 2.235 -1.804", "H 0.355 -2.558 -0.596", "H 2.250 -0.906 2.674", "H -0.792 0.728 1.573", "H -2.516 -0.592 -1.665", "H 0.332 1.763 1.015", "H -0.744 -1.342 -0.761", "H 2.294 0.387 -1.139"], "the reactants' complex": ["O 1.767 -1.361 0.407", "Al 1.296 -0.500 1.887", "O 2.487 -0.577 3.168", "O -0.277 -1.076 2.457", "N 0.840 1.249 1.307", "Al -0.401 1.532 -0.235", "O -1.590 1.557 -1.838", "F 0.494 2.935 -0.863", "F -1.580 2.501 0.668", "F -0.779 -0.323 -3.296", "O 0.758 0.345 -1.326", "O -1.761 -2.008 -1.588", "O -1.457 -0.090 0.289", "H -2.534 1.478 -1.630", "H 3.410 -0.395 2.947", "H -0.388 -2.015 2.657", "H 1.695 1.760 1.065", "H 0.447 1.775 2.093", "H 0.315 -0.040 -2.132", "H -1.379 0.833 -2.517", "H 1.181 -0.398 -0.804", "H -1.167 -0.530 1.137", "H -1.383 -1.459 -2.330", "H -1.125 -2.727 -1.453", "H 2.685 -1.644 0.306", "H -1.554 -0.822 -0.379"], "saddle 1": ["O 1.170 -0.163 1.403", "Al -0.586 -0.157 1.534", "O -1.160 -1.824 1.612", "O -0.934 0.840 2.933", "N -1.385 0.665 -0.018", "Al -0.628 0.581 -1.767", "O 1.077 0.288 -2.063", "F -1.411 1.663 -2.837", "F -1.271 -0.963 -2.271", "F 0.303 2.690 -0.928", "O 2.014 -1.861 -0.682", "O -0.514 -3.098 -0.703", "O 1.945 2.184 0.704", "H 1.551 -0.794 0.752", "H -2.093 -1.970 1.821", "H -1.850 1.100 3.094", "H -1.516 1.656 0.212", "H -2.337 0.284 -0.091", "H 1.208 -2.427 -0.676", "H 1.679 1.029 -1.922", "H 1.742 -1.098 -1.253", "H 1.685 1.243 1.026", "H -0.779 -2.703 0.168", "H -0.829 -2.435 -1.351", "H 1.040 2.504 -0.176", "H 1.882 2.766 1.478"], "intermediate 1": ["O 0.078 2.331 0.509", "Al -0.123 1.747 -1.156", "O 1.319 0.971 -1.828", "O -0.780 3.042 -2.133", "N -1.222 0.234 -0.884", "Al -0.671 -1.322 0.279", "O 0.901 -1.482 -0.954", "F -1.970 -0.962 1.474", "F -1.624 -2.466 -0.692", "F 0.062 -2.629 1.291", "O 2.604 -2.931 0.671", "O 0.549 -0.098 1.390", "O -2.211 1.694 2.056", "H 1.225 -0.605 -1.314", "H 2.164 1.437 -1.874", "H 0.409 -0.229 2.341", "H -0.777 2.932 -3.094", "H -1.429 -0.192 -1.793", "H 0.626 3.104 0.702", "H 1.673 -1.943 -0.550", "H 2.802 -3.830 0.368", "H -2.137 0.531 -0.534", "H 0.455 0.884 1.223", "H 1.696 -2.980 1.058", "H -1.447 2.037 1.547", "H -2.172 0.725 1.896"], "saddle 2": ["O 0.771 0.939 0.580", "Al -0.719 1.315 -0.473", "O 0.094 1.817 -1.955", "O -1.607 2.498 0.485", "N -1.766 -0.136 -0.662", "Al -0.268 -2.511 0.803", "O 0.013 -1.148 1.891", "F 0.474 -2.321 -0.729", "F 0.516 -3.868 1.500", "F -1.902 -2.964 0.658", "O 1.471 -0.503 -2.577", "O 3.083 0.433 -0.586", "O -1.990 0.728 2.715", "H 1.670 0.797 0.152", "H -0.468 2.128 -2.678", "H 2.665 0.066 -1.407", "H -1.117 3.256 0.833", "H -1.706 -0.798 -1.430", "H 0.582 0.130 1.164", "H 0.519 -1.347 2.692", "H 0.933 0.320 -2.468", "H -2.582 -0.346 -0.095", "H 3.563 1.225 -0.873", "H 1.043 -1.157 -1.988", "H -1.923 1.408 2.009", "H -1.348 0.039 2.439"], "the products' complex": ["O -2.264 0.844 -2.178", "Al -1.625 0.116 -0.724", "O -2.793 -0.577 0.392", "O -0.368 -1.055 -1.058", "N -0.793 1.632 0.158", "Al 2.037 -0.847 1.752", "O 0.969 -2.106 1.180", "F 1.063 0.514 2.092", "F 3.181 -0.389 0.561", "F 2.895 -1.281 3.154", "O 1.137 2.753 -1.799", "O -1.562 -2.082 2.352", "O 1.924 0.139 -1.897", "H -2.798 0.302 -2.773", "H -3.531 -0.028 0.688", "H 0.693 2.946 -2.637", "H 0.043 -1.505 -0.288", "H -1.470 2.296 0.545", "H 1.327 -2.992 1.028", "H -0.651 -2.128 1.983", "H -0.190 1.324 0.936", "H -0.185 2.158 -0.495", "H -2.052 -1.543 1.686", "H 1.462 1.820 -1.892", "H 2.483 -0.003 -1.109", "H 1.068 -0.308 -1.656"]}, "run_times": ["search by a learned potential (OrbMol-v2) plus a model of solvation (26 atoms): 888 s on 32 vCPUs (AMD EPYC).", "convergence of saddles, with the descents to their ends, by B3LYP-D4 in C-PCM water, in PySCF, 3 runs (26 atoms): 219 to 663 s each on 8 vCPUs (AMD EPYC).", "relaxation of the lowest candidates by B3LYP-D4 in C-PCM water, in PySCF, 6 runs (16 to 26 atoms): 170 to 436 s each on 8 vCPUs (AMD EPYC, Intel Xeon).", "search by a learned potential (OrbMol-v2) plus a model of solvation, 11 runs (10 to 26 atoms): 48 to 1,158 s each on 16 vCPUs (AMD EPYC, Intel Xeon).", "vibrations by B3LYP-D4 in C-PCM water, in PySCF, 7 runs (16 to 26 atoms): 253 to 1,011 s each on 16 vCPUs (AMD EPYC, Intel Xeon).", "def2-TZVPD single points in PySCF, in four functionals in SMD water, and in ωB97M-V also in C-PCM and a vacuum, 9 runs (26 atoms): 541 to 838 s each on 8 vCPUs (AMD EPYC, Intel Xeon).", "relaxed scan of a bond by B3LYP-D4 in C-PCM water, in PySCF (26 atoms): 1,278 s on 8 vCPUs (AMD EPYC).", "relaxation of the lowest candidates by B3LYP-D4 in C-PCM water, in PySCF, 4 runs (2 to 11 atoms): 12 to 149 s each on 4 vCPUs (AMD EPYC, Intel Xeon).", "vibrations by B3LYP-D4 in C-PCM water, in PySCF, 4 runs (2 to 11 atoms): 7 to 144 s each on 4 vCPUs (AMD EPYC, Intel Xeon).", "search by a learned potential (OrbMol-v2) plus a model of solvation, 2 runs (2 to 7 atoms): 11 to 107 s each on 4 vCPUs (AMD EPYC).", "def2-TZVPD single points in PySCF, in four functionals in SMD water, and in ωB97M-V also in C-PCM and a vacuum, 5 runs (2 to 16 atoms): 11 to 322 s each on 4 vCPUs (AMD EPYC, Intel Xeon)."]}